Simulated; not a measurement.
{"formula": "FeCO3", "space_group": "R-3c", "property": "relaxed structure and ground state", "method": {"name": "BEEF-vdW", "program": "VASP 6.6.1", "in_general": "The crystal is relaxed with density functional theory in VASP, a plane-wave PAW code, using BEEF-vdW, a nonlocal van der Waals functional that was trained on molecules, solids and surfaces, with spin. DFT starts from a learned potential's guess (PET-MAD or PET-OMat) where that lies near the starting structure, and from the starting structure too where the guess goes far. A few collinear magnetic orders are tried wherever a moment survives, and the relaxation keeps the starting symmetry unless such an order lowers it. All this is at 0 K, for perfectly ordered crystals, without zero-point energy, spin–orbit coupling or a Hubbard U. VASP gives the energies, forces and stresses, and our own optimiser moves the atoms and the cell, with the stress corrected for the finite cutoff."}, "structure": {"cell": {"a": 4.75, "c": 15.683}, "sites": [["Fe", "6b", 0, 0, 0], ["C", "6a", 0, 0, 0.25], ["O", "18e", 0.2727, 0, 0.25]], "relaxed_in": "BEEF-vdW", "starting_structure": "a measured one from the Crystallography Open Database", "before_relaxation": {"space_group": "R-3c", "cell": {"a": 4.687, "c": 15.383}, "sites": [["Fe", "6b", 0, 0, 0], ["C", "6a", 0, 0, 0.25], ["O", "18e", 0.2743, 0, 0.25]]}}, "values": {"volume_Å3_per_atom": 10.22, "density_g_per_cm3": 3.77, "formation_energy_eV_per_atom": -1.223, "band_gap_eV": 0.52, "least_direct_gap_eV": 0.54, "magnetic_order": "antiferromagnetic", "net_spin_moment_μB_per_formula_unit": 0.0, "largest_atomic_spin_moment_μB": 3.4}, "measured": ["Measured at an unlisted temperature: a = 4.687 Å and c = 15.383 Å (Elliot, Acta Crystallographica B, 2010; COD 2104746). The relaxed volume is 4.7% larger. In the measured cell, the relaxed fractional coordinates put every atom within 0.01 Å of its measured place."], "notes_on_the_results": {"notes": ["Relaxed FeCO₃: space group R-3c, 10 atoms in the primitive cell, 10.22 Å³ per atom, 3.77 g/cm³", "Neighbours: Fe has 6 O at 2.18 Å [FeO₆ octahedron]. C has 3 O at 1.30 Å. O has 1 C at 1.30 Å and 2 Fe at 2.18 Å. The shortest Fe–Fe distance is 3.79 Å.", "Formation energy: −1.223 eV per atom, from ferromagnetic bcc Fe (space group Im-3m), graphite (space group P6_3/mmc) and O₂ molecules.", "Magnetism: antiferromagnetic, with no net moment. Spins are opposed in all of the Fe–Fe pairs at 3.79 Å and in none at 4.75 Å. The spins form alternating (001) layers, 2.6 Å apart. The moments within atomic spheres, whose radii are about 0.4 of each atom's shortest bond and so grow with it, are Fe ±3.40 μB.", "This is the lowest state found from 17 collinear starts. On one structure close to the final one, rougher runs with fewer k-points give the states these energies in meV per Fe, by the share of Fe–Fe pairs that are opposed: this order (all at 3.76 Å and all at 3.84 Å), −14.0; none at 3.76 Å and all at 3.84 Å, −12.4; all at 3.76 Å and none at 3.84 Å, −10.6; half at 3.76 Å and all at 3.84 Å, −7.9; parallel, 0. With the full k-points, this state lies 13.8 meV per Fe below parallel spins. The list leaves out further states, from +99 up.", "The starting symmetry leaves electrons in a partly filled degenerate level, so strains that split it were tried too, and led to this state.", "Parallel spins gain 91 meV per Fe on leaving the crystal's symmetry, under which the electrons share a degenerate level's orbitals equally. That comes from filling some of those orbitals rather than others, together with the distortion, and mostly from the filling if the atoms hardly move. The comparison of the orders allows for it.", "That distortion strains the crystal by up to 1.5% and shifts atoms by up to 0.05 Å, which is averaged out in the structure above. Before that averaging, Fe has 6 O (2 at 2.12 and 4 at 2.21 Å).", "Band gap (BEEF-vdW): 0.52 eV, indirect, from a point near k = (0.13, 0.01, 0.37) to the zone-boundary point k = (0, 0, 1.5). The least direct gap is 0.54 eV, at the zone-boundary point k = (0, 0, 1.5). Here k is in the reciprocal axes of the conventional cell."]}, "run_times": {"this_calculation": ["VASP, BEEF-vdW single point, 16 runs (10 atoms): from 36 s (4×4×4 k-mesh, spin-polarised, light settings) to 22 min (200 k-points, spin-polarised) on 16 vCPUs, summing to 85 min.", "VASP, BEEF-vdW single point, 11 runs (20 atoms, spin-polarised): from 1.9 min (98 k-points, light settings) to 30 min (50 k-points, light settings) on 32 vCPUs, summing to 1.8 h.", "The learned potential PET-OMat, finite-difference Hessian to precondition DFT's relaxation, 8 runs: from 9 s (10 atoms) to 11 s (20 atoms) on 4 vCPUs (AMD EPYC), summing to 75 s.", "VASP, BEEF-vdW relaxation, 5 runs (10 atoms, spin-polarised): from 4.7 min to 38 min (both of those: 200 k-points, 4 steps) on 16 vCPUs, summing to 1.7 h.", "VASP, BEEF-vdW relaxation, 3 runs (20 atoms, 48 k-points, spin-polarised): from 22 min to 25 min (both of those: 5 steps) on 32 vCPUs, summing to 71 min.", "VASP, BEEF-vdW single point with band energies (10 atoms, 200 k-points, bands at 619 k-points, spin-polarised): 22 min on 16 vCPUs (AMD EPYC).", "Together these used 152 vCPU-hours."]}}